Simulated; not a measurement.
{"material": "amorphous Ta₅₂Ge₄₈ oxide", "nominal_atomic_percent": {"Ge": 14.72, "O": 69.33, "Ta": 15.95}, "how_its_cells_were_made": "The learned potential PET-MAD-S 1.6 cooled 6 melts of about 100 atoms (starting temperature 4000 to 4300 K) at 88 to 94 K/ps, with its pressure corrected to DFT's, to 45% of their starting temperature, and then to 300 K in a few ps. VASP, in r²SCAN+rVV10 without spin, then relaxed each glass's atoms and volume at 0 K. Springs kept the hot anions from pairing. So fast a quench leaves more disorder than a real glass has, and the composition may really crystallise or unmix.", "cells": 6, "density": {"method": "The volume that VASP's r²SCAN+rVV10 gave after the learned potential's quench.", "known_error": "It was 4% from the measured density (root mean square) in 45 oxide glasses and dense films.", "g_per_cm3": 5.78}, "thermal_conductivity": {"method": "Calculated by the harmonic theory of Allen and Feldman, in r²SCAN+rVV10 without spin, by our plane-wave PAW DFT code. That relaxed each cell's atoms again at its volume, to 0.003 eV/Å, and found its force constants by perturbation theory, at 500 eV and Γ. They were interpolated to 4×4×4 wavevectors, with the long-ranged forces of the Born charges. A mode's diffusivity sums its couplings to the others by the heat flux, and we gave that sum's delta function a Gaussian's standard deviation of 1.1 to 1.2 meV, which is four spacings of the lower half of the modes. The modes have Bose–Einstein statistics, and the structure is frozen at every temperature. Anharmonicity, the long free paths of sound waves, any electrons' heat and a film's interfaces are left out.", "known_error": "It usually reads low, and it failed its check on films. For about 55 bulk oxide glasses at room temperature, it gave a median 0.8 of the measured value, and 0.65 to 1.1 for eight in ten. About a quarter of those were measured as diffusivities, which we multiplied by our own heat capacities. For 19 oxide and nitride films the median was 0.8 too, but that range was 0.5 to 1.6, and it predicted the changes between one laboratory's films no better than assuming none. In–Zn and In–Ga–Zn oxides read 0.45 to 0.75, and no oxide of Hf or Zr could be checked. Other temperatures are nearly unchecked, and the cold values can be much lower still, as Si₃N₄'s was at 100 K.", "numerical_tests": "In tests on three to fourteen oxide cells each, other k-points, a higher cutoff or HSE06 moved the value at 300 K by under 2%. Twice the atoms moved Al₂O₃'s by 2%, and SiO₂'s by −1 ± 8%. VASP's force constants, with our own sum, agreed within 3% in two cells.", "at_300_k_w_per_m_k": 0.585, "its_standard_error_over_the_cells": 0.02, "by_cell_at_300_k_w_per_m_k": {"1": 0.668, "2": 0.526, "3": 0.563, "4": 0.587, "5": 0.58, "6": 0.588}, "thermal_diffusivity_at_300_k_mm2_per_s": 0.285, "by_temperature_w_per_m_k": {"100 K": 0.331, "150 K": 0.43, "200 K": 0.498, "250 K": 0.547, "300 K": 0.585, "400 K": 0.637, "500 K": 0.668, "600 K": 0.688}}, "minimum_thermal_conductivity": {"method": "Cahill and Pohl's formula, for comparison, with the speeds of sound from Voigt's averages of VASP's r²SCAN+rVV10 elastic constants. For those a learned potential proposed how the ions follow a strain.", "known_error": "For about 75 oxides and nitrides, the value at 300 K was a median 1.0 times the measured one, and 0.7 to 1.6 for eight in ten. Such cells' Young's moduli average about a fifth under the measured ones, so the speeds are probably a tenth low.", "longitudinal_and_transverse_speeds_km_per_s": [3.93, 2.26], "at_300_k_w_per_m_k": 0.74, "at_high_temperature_w_per_m_k": 0.79}, "thermodynamics": {"method": "Our harmonic sums over the same r²SCAN+rVV10 modes of our DFT code, at constant volume.", "known_error": "They weren't checked against measurements. They leave out anharmonicity, expansion, the glass transition and the configurational entropy.", "heat_capacity_j_per_g_k": {"100 K": 0.155, "150 K": 0.225, "200 K": 0.28, "250 K": 0.322, "300 K": 0.355, "400 K": 0.4, "500 K": 0.427, "600 K": 0.444}, "vibrational_entropy_at_300_k_j_per_k_and_mole_of_atoms": 19.8, "zero_point_energy_mev_per_atom": 75.2}, "vibrations": {"method": "Our sums over the same harmonic r²SCAN+rVV10 modes and Allen–Feldman diffusivities of our DFT code, with the cells pooled. A participation ratio is 1 where all atoms share a mode's energy equally.", "known_error": "They weren't checked against measurements. In four cells of various glasses, VASP's wavenumbers agreed within about 5 cm⁻¹ (root mean square). So small a cell describes the lowest band poorly, and overstates a localised mode's participation ratio.", "columns": ["per cent of the modes", "their mean diffusivity in mm²/s", "per cent of the conductivity at 300 K", "their mean participation ratio at Γ", "per cent of the infrared intensity at Γ, by the Born charges of every cell"], "by_wavenumber_per_cm": {"0 to 100": [11.0, 0.519, 27.4, 0.29, 0.5], "100 to 200": [17.1, 0.331, 26.3, 0.39, 3.1], "200 to 300": [16.8, 0.282, 20.4, 0.41, 11.0], "300 to 400": [12.8, 0.219, 11.0, 0.34, 8.7], "400 to 500": [9.8, 0.116, 3.9, 0.19, 8.3], "500 to 600": [8.5, 0.109, 2.6, 0.14, 12.9], "600 to 700": [5.1, 0.182, 2.1, 0.1, 17.6], "700 to 800": [7.0, 0.225, 2.9, 0.17, 24.1], "800 to 900": [5.2, 0.276, 2.0, 0.19, 9.5], "900 to 1000": [5.5, 0.207, 1.3, 0.15, 3.8], "1000 to 1100": [1.3, 0.058, 0.1, 0.07, 0.6]}}, "dielectric_response": {"method": "Perturbation theory in r²SCAN+rVV10 by our DFT code, on a shifted 2×2×2 mesh, with the ions' part from the harmonic modes at Γ. One soft mode can dominate that part in a cell, so these are medians over every cell.", "known_error": "These weren't themselves checked against measurements. In 356 oxide cells both constants were a median 2% above those of a method in VASP, whose static constant erred by about 25% against measured oxides. That one was 1.6 to 1.8 times too high for five of nine films with much La or Zr, and only 0.4 to 0.6 of the four highest measured constants, those of Nb₂O₅, SrTa₂O₆, LaLuO₃ and a bismuth borate.", "electronic_dielectric_constant": 3.55, "static_dielectric_constant": 12.1, "mean_born_charges_e": {"Ge": 3.69, "O": -2.13, "Ta": 5.8}}, "run_times": ["r²SCAN+rVV10 relaxation, perturbation theory with a field and Allen–Feldman sums in our DFT code, 6 runs (98 to 101 atoms): 591 to 701 s each on 16 vCPUs (AMD EPYC)."]}